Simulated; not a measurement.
{"formula": "Sc4SiCSb", "space_group": "Cmcm", "property": "electric field gradients and quadrupole couplings", "method": {"name": "r²SCAN", "program": "dft", "known_error": "In our tests on 74 crystals, 83 quadrupole couplings of various elements lay typically 10% from the measured ones, and within 25% four times in five, though small ones can be far off."}, "notes": ["The gradients are for atoms at rest. Vzz is the tensor's principal value of largest size. A coupling is the size of eQVzz/h, for the isotope's tabulated quadrupole moment Q (Stone, IAEA, INDC(NDS)-0833, 2021). A site's number counts its element's sites in the structure's order.", "Spin–orbit coupling is left out, which can move the gradients at and beside Sb. In our tests it moved some heavy elements' by next to nothing, and Bi's in Bi₂Se₃ by over half."], "caution": "Some of these results are doubtful; see the notes after them.", "values": {"sites": {"Sc1": {"Vzz_1e21_V_per_m2": -6.31, "asymmetry": 0.13, "isotope": "45Sc", "quadrupole_coupling_size_MHz": 33.6, "highest_NQR_line_MHz": 7.18}, "Sc2": {"Vzz_1e21_V_per_m2": -6.28, "asymmetry": 0.16, "isotope": "45Sc", "quadrupole_coupling_size_MHz": 33.4, "highest_NQR_line_MHz": 7.14}, "Sc3": {"Vzz_1e21_V_per_m2": -11.8, "asymmetry": 0.22, "isotope": "45Sc", "quadrupole_coupling_size_MHz": 62.5, "highest_NQR_line_MHz": 13.3}, "Si": {"Vzz_1e21_V_per_m2": -1.67, "asymmetry": 0.03}, "C": {"Vzz_1e21_V_per_m2": 0.71, "asymmetry": 0.02}, "Sb": {"Vzz_1e21_V_per_m2": -7.28, "asymmetry": 0.17, "Vzz_axis": "along b (towards a neighbouring Sc)", "isotope": "121Sb", "quadrupole_coupling_size_MHz": 95.6, "highest_NQR_line_MHz": 28.5}}}, "structure": {"cell": {"a": 6.2, "b": 14.437, "c": 6.211}, "sites": [["Sc", "4c", 0, 0.0864, 0.25], ["Sc", "4c", 0, 0.4037, 0.25], ["Sc", "8d", 0.25, 0.25, 0], ["Si", "4c", 0, 0.8874, 0.25], ["C", "4c", 0, 0.2467, 0.25], ["Sb", "4c", 0, 0.6038, 0.25]], "relaxed_in": "r²SCAN", "starting_structure": "a calculated one from the Alexandria database"}, "ground_state": {"method": "r²SCAN", "program": "dft", "energy_above_hull_meV_per_atom": 27, "magnetic_order": "none"}, "notes_on_the_results": {"notes": ["By Löwdin's projections, Sb's p orbital along the axis of Vzz holds 1.39 electrons, and the two across it 1.35 each on average. These counts move charge from anions to cations, so they compare only between sites with like neighbours, and to about 0.03 electron. In our tests an imbalance of under 0.2 electron followed the gradient poorly.", "At Sc1, Sc2, Sc3, Si and C, a coarser mesh of k-points may change the gradient by up to a quarter, or by 0.04 × 10²¹ V/m² where it is small."]}, "run_times": {"this_property": ["r²SCAN single point with electric field gradients, 2 runs (14 atoms): 12 s (320 k-points) and 22 s (768 k-points) on 16 vCPUs (AMD EPYC).", "r²SCAN single point (14 atoms, 320 k-points): 19 s on 16 vCPUs (AMD EPYC).", "Together these used 14 vCPU-minutes."]}}